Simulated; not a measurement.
{"formula": "C4H21NO6", "space_group": "P2_1/m", "property": "effective masses", "method": {"name": "r²SCAN+rVV10 without spin–orbit coupling or phonons, as the bare bands' conductivity masses, averaged over each edge's carriers at 300 K", "program": "The DFT code and BoltzTraP2 26.3.1"}, "notes": ["A carrier's mass is the harmonic mean over directions.", "The distance to the next band is the least at one k-point, among the states within 0.1 eV of the edge.", "Values are capped at 50 mₑ. A heavier mass is only rough, and the interpolation's noise can make it far too light.", "Coordinates of k are in the reciprocal axes of the conventional cell.", "The remaining notes are on the crystal's structure and ground state.", "In a crystal of molecules, the gap in r²SCAN+rVV10 was typically 35 to 45% narrower than by G₀W₀ in our tests."], "caution": "Some of these results are doubtful; see the notes after them.", "structure": {"cell": {"a": 7.423, "b": 7.88, "c": 8.47, "beta": 103.34}, "sites": [["C", "4f", 0.1979, 0.1027, 0.1577], ["C", "4f", 0.2325, 0.1518, 0.3372], ["H", "2e", 0.0983, 0.25, 0.9531], ["H", "2e", 0.6535, 0.25, 0.6039], ["H", "2e", 0.6688, 0.25, 0.96], ["H", "2e", 0.8597, 0.25, 0.5899], ["H", "2e", 0.8776, 0.25, 0.0725], ["H", "4f", 0.1169, -0.0133, 0.1286], ["H", "4f", 0.1443, 0.1499, 0.7005], ["H", "4f", 0.1218, 0.1031, 0.39], ["H", "4f", 0.2927, 0.5895, 0.6176], ["H", "4f", 0.2936, 0.5933, 0.8024], ["H", "4f", 0.3301, 0.085, 0.1222], ["H", "4f", 0.3626, 0.0987, 0.4064], ["H", "4f", 0.4561, 0.1497, 0.7426], ["O", "2e", 0.0685, 0.25, 0.7109], ["O", "2e", 0.5378, 0.25, 0.7575], ["O", "2e", 0.7307, 0.25, 0.5233], ["O", "2e", 0.7393, 0.25, 0.0735], ["O", "4f", 0.2999, 0.5146, 0.7124], ["N", "2e", 0.0972, 0.25, 0.0734]], "relaxed_in": "r²SCAN+rVV10", "starting_structure": "a measured one from the Crystallography Open Database"}, "values": {"electron_mass_mₑ": 0.88, "electron_masses_by_direction_mₑ": {"along [101]": 0.75, "along b": 0.83, "at 7° from [10−1]": 1.1}, "electron_density_of_states_mass_mₑ": 0.88, "effective_density_of_conduction_states_at_300_K_per_cm3": 2.1e+19, "conduction_bottom_at": "Γ", "distance_to_the_next_conduction_band_eV": 1.26, "hole_mass_mₑ": 7.5, "hole_masses_by_direction_mₑ": {"along a": 3.3, "along b": 12, "normal to the ab plane": "over 50"}, "hole_density_of_states_mass_mₑ": 7.1, "effective_density_of_valence_states_at_300_K_per_cm3": 4.8e+20, "valence_top_at": "zone-boundary point k = (0.5, 0, 0)", "distance_to_the_next_valence_band_eV": 0.0}, "ground_state": {"method": "r²SCAN+rVV10", "program": "dft", "energy_above_hull_meV_per_atom": 41, "magnetic_order": "none"}, "notes_on_the_results": {"notes": ["Holes, whose edge lies at the zone-boundary point k = (0.5, 0, 0): 3.31 mₑ along a, 11.8 along b and 70 normal to the ab plane, with a harmonic mean of 7.49. Their density-of-states mass, with all bands and valleys, is 7.11 mₑ. At the edge's own wavevector, the next band lies 0.12 eV lower. Among the states within 0.1 eV of the edge, that vertical distance falls to zero.", "The remaining notes are on the crystal's structure and ground state.", "Its volume ends 10% smaller than in the measured structure from which it began. The calculation leaves out thermal and zero-point expansion."], "on_the_method": {"known_error": "We have no test on crystals of molecules or on bands as narrow as its holes', whose masses depend strongly on the functional, and whose real carriers often hop as small polarons."}}, "run_times": {"this_property": ["r²SCAN+rVV10 single point with band energies, 5 runs (64 atoms, 3×3×3 k-mesh): from 12 s (bands at 40 k-points) to 63 s (bands at 320 k-points) on 16 vCPUs (Intel Xeon), summing to 2.5 min.", "BoltzTraP2, band interpolation and Boltzmann transport (64 atoms, 3 bands, 428 irreducible k-points): 4 s on 4 vCPUs (AMD EPYC).", "Together these used 40 vCPU-minutes."]}}